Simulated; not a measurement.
{"what": "The passage of one Bi atom through monolayer 1H-NbS₂ with no defect.", "series": ["Metals through monolayer 1H-NbS₂ with no defect (the metal changes)", "Bi through openings in monolayer 1H-NbS₂ (the opening changes)", "Bi through sheets with no defect (the sheet changes)"], "method": "Plane-wave PAW DFT in our DFT code, with a smooth cutoff about 330 eV, Gaussian smearing of 0.1 eV, a dipole correction and a search for lower electronic states at each minimum and top. Structures, and every value that names no other method, are from rev-vdW-DF2 on a shifted 2×2 k-mesh, at its own lattice constant. The values of r²SCAN+rVV10, RPBE are single points at those structures, and not their own minima or saddles. RPBE has no dispersion. In our tests r²SCAN+rVV10 made cells of this sheet magnetic with no guest, which is probably false and makes that method's values noisy. Each value under energies includes the change that rev-vdW-DF2 gave on a shifted 4×4 k-mesh. The periodic cell is neutral, with one guest, and the sheet free-standing, with no substrate, metal film or field. Energies are static, with no zero-point or thermal terms, and with collinear spin and no spin–orbit coupling.", "search": "The learned potential PET-MAD-S 1.6 proposed the structures: it dropped the atom on up to ten spots of each face (or of one, where they're alike) and put it at 16 random places in the sheet, all within 2.5 Å of the cell's middle, and relaxed 8 ways through, of which 3 had their minima relaxed in DFT. The minima and tops given here were then relaxed in rev-vdW-DF2, with every atom free and the cell fixed, the tops by a climbing elastic band. The atom was also dropped on any of the usual sites that those lacked in rev-vdW-DF2 itself. The path is the lowest over all those hops, which may be joined through copies by symmetry. Hops that looked far lower than the highest weren't climbed. No path was tried on which the atom stays behind in place of one of the sheet's, so a lower route may exist.", "lab_check": "The barriers are unchecked, as we found no measured one for a metal's passage through a known opening. Against related measurements, mostly on supported sheets or bulk crystals, r²SCAN+rVV10 missed two of our marks. Taking a top under the free atom's energy plus 0.3 eV as passable, it gave 4 of 5 reported outcomes (3 of them inferred with DFT's help), but not the only one that was blocked, Au at bilayer silica. For K on graphene it gave a binding 46% (0.46 eV) stronger, and a height just over 7% lower, than those on graphite, against marks of 25% and 7%. It met our marks on 6 bond lengths in graphene's holes (1.2% off on average; 4 are EXAFS fits of N-doped carbon powders) and on adatoms' sites and magnetism (5 of 6 right, but not Co's site).", "known_errors": "The search can miss a lower path or minimum. A second one, with other random starts and twice the effort, moved 5 of 58 random cases' barriers by over 0.1 eV: one down by 0.4 eV (53%), and four up by 8 to 14%. Another learned potential led DFT to a barrier over 0.1 eV lower in 2 of 27 (by 4 to 5%), and to such a deeper minimum in 1 of 28 (by 7% of its binding). Cells about twice as large moved 10 barriers by 0.05 eV on average (1.5% of their mean, but 45% of the smallest), and their binding energies by up to 7%, though the cases that depend most on the k-mesh weren't among them. In 4 cases VASP, on the same structures, differed by up to 0.02 eV in the barrier (at most 8%) and up to 0.13 eV in the binding energy (29% of that one).", "definitions": "A minimum counts if the guest has pulled none of the sheet's atoms from its place, or else only where no other was found. A landing is the lowest such one that an atom dropped from that side relaxed into, which can lie within the sheet, or at which the proposed paths stopped at over 2.1 Å from the middle on that side, if the way from there has the same top. A barrier is the path's top over that landing, so it leaves out the energy to get away again afterwards. The binding energy is the free atom's and the empty sheet's, less that of the deepest minimum that counts, which needn't lie on the path. A height is over the sheet's middle plane, as that lies about the atom. The solid metal is rhombohedral Bi.", "empty_sheet": {"cell": "Nb16S32", "unstrained_lattice_constant_A": 3.332, "faces_are_alike": true, "widest_straight_channel_radius_to_the_nuclei_A": 1.91, "cell_moment_muB": {"rev-vdW-DF2": 0.0, "r²SCAN+rVV10": 0.0, "RPBE": 0.03}, "work_function_of_the_upper_face_eV": 6.26}, "free_atom_moment_muB": {"rev-vdW-DF2": 3.0, "r²SCAN+rVV10": 3.0, "RPBE": 3.0}, "energies": {"barrier_from_above_eV": {"rev-vdW-DF2": 5.19, "r²SCAN+rVV10": 5.56, "RPBE": 5.14}, "binding_energy_eV": {"rev-vdW-DF2": 2.84, "r²SCAN+rVV10": 2.09, "RPBE": 1.91}, "top_over_the_free_atom_eV": {"rev-vdW-DF2": 2.35, "r²SCAN+rVV10": 3.47, "RPBE": 3.23}, "deepest_minimum_over_the_solid_metal_eV": {"rev-vdW-DF2": -0.06}, "top_over_the_solid_metal_eV": {"rev-vdW-DF2": 5.13}}, "agreement": {"barrier_from_above": "The 3 functionals span 0.42 eV (8% of rev-vdW-DF2's value), and agree on the sign.", "binding_energy": "The 3 functionals span 0.93 eV (33% of rev-vdW-DF2's value), and agree on the sign.", "top_over_the_free_atom": "The 3 functionals span 1.12 eV (48% of rev-vdW-DF2's value), and agree on the sign."}, "rates": {"about": "log₁₀ of the passages a second of an atom at the upper landing, by Arrhenius's law with an assumed, and not calculated, attempt frequency of 10¹³ per second. It leaves out getting away on the far side, and the atom's leaving by easier ways.", "at_100_C": {"rev-vdW-DF2": -57.1, "r²SCAN+rVV10": -62.1, "RPBE": -56.4, "spread_in_decades": 5.7}, "at_400_C": {"rev-vdW-DF2": -25.9, "r²SCAN+rVV10": -28.6, "RPBE": -25.5, "spread_in_decades": 3.1}}, "landing_from_above": {"height_A": 3.11, "nearest_neighbours_A": {"S": [2.6, 2.6, 2.61], "Nb": [3.09]}, "guest_hirshfeld_moment_muB": 0.0, "guest_bader_charge_e": 1.02, "largest_move_of_a_sheet_atom_A": 0.17, "cell_moment_muB": {"rev-vdW-DF2": 0.0, "r²SCAN+rVV10": 0.52, "RPBE": 0.48}, "work_function_of_the_upper_face_eV": 5.25}, "top_of_the_path": {"height_A": -0.86, "nearest_neighbours_A": {"S": [2.42, 2.65], "Nb": [2.77, 2.99, 3.31]}, "guest_hirshfeld_moment_muB": 0.0, "guest_bader_charge_e": 0.75, "sheet_bonds_opened": ["Nb–S from 2.48 to 4.77 Å", "Nb–S from 2.49 to 4.26 Å", "Nb–S from 2.47 to 4.59 Å", "Nb–S from 2.47 to 5.09 Å"], "sheet_bonds_made": ["Nb–S from 5.33 to 2.62 Å", "Nb–S from 4.17 to 2.37 Å"], "largest_move_of_a_sheet_atom_A": 2.52, "cell_moment_muB": {"rev-vdW-DF2": 0.0, "r²SCAN+rVV10": 0.69, "RPBE": 0.0}, "work_function_of_the_upper_face_eV": 5.92, "energy_of_bending_the_sheet_alone_eV": 5.66}, "path": {"about": "From above to below, in rev-vdW-DF2, without the finer mesh. Energies count from the landing from above, and the images' include the smearing's entropy.", "steps": [{"minimum_eV": 0.0, "height_A": 3.11, "nearest_neighbours_A": {"S": [2.6, 2.6, 2.61], "Nb": [3.09]}}, {"hop": "climbed", "top_eV": 5.24, "images_height_A": [3.11, 3.22, 2.73, 1.07, -0.01, -0.86, -2.89, -2.92, -3.11], "images_eV": [0.0, 1.57, 3.03, 4.1, 4.38, 5.24, 3.94, 3.03, 0.0], "images_cell_moment_muB": [0, 0, 0, 0, 0, 0, 0, 0, 0]}, {"minimum_eV": 0.0, "height_A": -3.11, "nearest_neighbours_A": {"S": [2.6, 2.6, 2.61], "Nb": [3.09]}}], "higher_paths_tops_eV": [6.26, 6.31]}, "structures": {"about": "Cartesian positions in Å, from rev-vdW-DF2, of the guest and of 24 of the sheet's atoms about its way.", "cell": [[13.329, 0.0, 0.0], [-6.664, 11.543, 0.0], [0.0, 0.0, 17.0]], "empty": ["Nb 0.02 1.92 0.00", "S 1.66 0.96 1.58", "S 1.66 0.96 -1.58", "S -0.01 3.85 1.56", "S -0.01 3.85 -1.56", "Nb 1.66 -0.95 0.00", "S 3.32 -1.92 1.56", "S 3.32 -1.92 -1.56", "Nb 3.31 1.93 0.00", "Nb -3.31 -3.85 0.00", "S -1.67 -4.81 1.58", "S -1.67 -4.81 -1.58", "Nb -5.00 -0.96 0.00", "S -3.34 -1.92 1.56", "S -3.34 -1.92 -1.56", "Nb -3.35 1.93 0.00", "S -1.67 0.96 1.55", "S -1.67 0.96 -1.55", "Nb -0.02 -3.84 0.00", "S 1.66 -4.81 1.55", "S 1.66 -4.81 -1.55", "Nb -1.66 -0.98 0.00", "S 0.00 -1.92 1.57", "S 0.00 -1.92 -1.57"], "landing_from_above": ["Bi 1.67 -0.96 3.18", "Nb -0.07 1.92 0.00", "S 1.67 1.11 1.60", "S 1.67 0.95 -1.48", "S -0.01 3.86 1.55", "S 0.00 3.84 -1.58", "Nb 1.67 -0.96 0.08", "S 3.47 -2.00 1.60", "S 3.31 -1.91 -1.49", "Nb 3.40 1.92 0.00", "Nb -3.33 -3.85 -0.02", "S -1.68 -4.83 1.55", "S -1.66 -4.80 -1.57", "Nb -4.98 -0.95 -0.03", "S -3.35 -1.93 1.55", "S -3.32 -1.92 -1.58", "Nb -3.32 1.92 -0.01", "S -1.70 0.98 1.60", "S -1.66 0.96 -1.59", "Nb 0.04 -3.91 0.00", "S 1.67 -4.85 1.60", "S 1.67 -4.80 -1.59", "Nb -1.70 -0.90 0.00", "S -0.13 -2.00 1.60", "S 0.01 -1.91 -1.48"], "top_of_the_path": ["Bi -1.10 -1.52 -1.35", "Nb -0.10 1.88 0.06", "S 1.63 0.88 1.51", "S 1.64 0.99 -1.58", "S 0.12 3.80 1.60", "S -0.03 3.75 -1.52", "Nb 1.96 -0.99 -0.18", "S 3.33 -1.92 1.62", "S 3.77 -1.96 -1.54", "Nb 3.37 1.92 0.06", "Nb -3.29 -3.93 -0.52", "S -1.66 -4.59 1.25", "S -1.51 -5.00 -1.87", "Nb -5.41 -0.61 1.04", "S -3.34 -1.79 0.86", "S -3.53 -2.65 -2.84", "Nb -3.26 2.05 0.45", "S -1.62 1.03 1.78", "S -2.11 1.11 -1.58", "Nb 0.18 -4.00 -0.31", "S 1.67 -4.66 1.55", "S 1.98 -5.01 -1.60", "Nb -3.80 -0.91 -1.32", "S 0.04 -1.86 1.01", "S 1.01 -2.35 -2.19"]}, "run_times": ["relaxation with rev-vdW-DF2 in our DFT code (3 atoms): 11 s on 8 vCPUs (AMD EPYC).", "starting structures, relaxed by the learned potential PET-MAD-S 1.6 (48 atoms): 43 s on 4 vCPUs (AMD EPYC).", "rev-vdW-DF2 relaxations in our DFT code, with searches for lower electronic states, 7 runs (48 to 49 atoms): 61 to 527 s each on 16 vCPUs (AMD EPYC, Intel Xeon, Intel Xeon 6975P-C).", "a search for resting places and paths, by the learned potential PET-MAD-S 1.6 (49 atoms): 422 s on 8 vCPUs (Intel Xeon).", "rev-vdW-DF2 climbing elastic band in our DFT code, with a search for lower electronic states at its top, 3 runs (49 atoms): 430 to 539 s each on 16 vCPUs (AMD EPYC, Intel Xeon).", "single points in our DFT code, with searches for lower electronic states, by rev-vdW-DF2, r²SCAN+rVV10, RPBE, 4 runs (1 to 49 atoms): 38 to 2,242 s each on 16 vCPUs (AMD EPYC, Intel Xeon).", "single points in our DFT code, with searches for lower electronic states, by rev-vdW-DF2 (48 atoms): 89 s on 16 vCPUs (AMD EPYC).", "rev-vdW-DF2 relaxation of the solid metal in our DFT code (2 atoms): 13 s on 8 vCPUs (Intel Xeon)."]}